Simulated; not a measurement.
{"formula": "ScHfB4", "space_group": "P6/mmm", "property": "phonon-limited electrical resistivity", "method": {"name": "Harmonic phonons and their coupling to the electrons by linear response in PBEsol, with spin–orbit coupling, and then the Boltzmann equation, whose result our own script scales to the converged plasma energy", "program": "dft", "known_error": "In our tests on 16 heavy metals it gave 0.6 to 1.3 times the measured resistivities, and typically 0.85 times."}, "notes": ["The mesh of phonons stands for a supercell 13 Å wide. The electrons' smearing of 0.4 eV, with which the phonons were calculated, can hide a weak charge-density wave. For the sums over the Fermi surface, the phonons and their coupling were interpolated onto a much denser mesh.", "The resistivity that is given without an axis is the inverse of the conductivity's mean over directions, the mean free path is a mean too, and the plasma energy a root mean square.", "The mean free path isn't scaled to the converged plasma energy, and its convergence with the mesh for the Fermi surface wasn't checked. With an eighth of the points on the mesh for the Fermi surface, the resistivity comes out within 1%, and the wire's differs by under 1%. The full mesh's density of states is within 3% of the converged one. The phonons' own mesh wasn't refined.", "In our tests on 19 superconductors, which were without spin–orbit coupling, λ in PBEsol missed the value inferred from experiment by a factor of 1.4 on average.", "It's in PBEsol since we don't run r²SCAN's linear response with spin–orbit coupling."], "caution": "Some of these results are doubtful; see the notes after them.", "structure": {"cell": {"a": 3.137, "c": 7.014}, "sites": [["Sc", "1a", 0, 0, 0], ["Hf", "1b", 0, 0, 0.5], ["B", "4h", "1/3", "2/3", 0.2519]], "relaxed_in": "r²SCAN", "starting_structure": "a calculated one, made by putting other elements into a structure from the Materials Project or the Crystallography Open Database and relaxing it with the learned potential PET-OMat"}, "values": {"resistivity_300K_microohm_cm": 6.9, "resistivity_by_axis_300K_microohm_cm": {"a": 6.6, "c": 7.6}, "resistivity_rise_300K_percent_per_K": 0.54, "resistivity_77K_microohm_cm": 0.32, "resistivity_of_8nm_wire_along_best_of_three_axes_300K_microohm_cm": 18, "current_weighted_mean_free_path_300K_nm": 19, "drude_lifetime_300K_fs": 24, "electronic_thermal_conductivity_by_wiedemann_franz_300K_W_per_m_K": 110, "plasma_energy_eV": 5.4, "plasma_energy_by_axis_eV": {"a": 5.5, "c": 5.3}, "root_mean_square_fermi_speed_1e6_m_per_s": 0.7, "states_of_both_spins_at_fermi_level_per_eV_per_atom": 0.22, "electron_phonon_coupling_lambda": 0.24, "transport_electron_phonon_coupling": 0.26, "phonon_energy_below_which_half_of_the_transport_coupling_lies_meV": 62, "phonon_energy_below_which_half_of_the_resistivity_at_77K_lies_meV": 21}, "ground_state": {"method": "r²SCAN", "program": "dft", "energy_above_hull_meV_per_atom": 5, "magnetic_order": "none"}, "notes_on_the_results": {"notes": ["The values aren't for the structure given, but for the one to which it relaxes again in PBEsol without spin–orbit coupling, where its volume is 1.9% smaller.", "In μΩ cm, the resistivity is 1207 times the transport coupling, λ_tr, over the square of the plasma energy in eV, times 0.69 for how fully 300 K excites the phonons, and times 0.94 for the rest: the current favours the states that scatter least, and the bands change within kT of the Fermi level. The rise with temperature and the value at 77 K are by Ziman's formula, which at 77 K lay 10 to 80% above the full Boltzmann equation in our tests.", "The wire is a square one along a, the best of three directions at right angles, whose walls scatter every electron diffusely. Wires in other directions may differ: in our two tests on cubic metals, they gave up to 7% more in NiAl, and about twice as much in ReO₃.", "The remaining notes are on the crystal's structure and ground state.", "Another structure of this formula, one from OQMD in space group Immm, lies 5 meV per atom below the crystal."]}, "run_times": {"this_property": ["PBEsol single point, 2 runs (6 atoms): 3 s (256 k-points) and 7 s (1,792 k-points) on 4 vCPUs.", "PBEsol relaxation (6 atoms, 864 k-points, 5 steps): 5 s on 4 vCPUs (AMD EPYC 9R45).", "PBEsol+SOC DFPT electron–phonon coupling with its ground state, Boltzmann resistivity and Eliashberg equations (6 atoms, 864 k-points, 32-point q-mesh, 10,976-point fine k- and q-mesh): 12 min on 60 vCPUs (Intel Xeon).", "Together these used 12 vCPU-hours."]}}